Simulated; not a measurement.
{"formula": "C12H18N2O3S", "space_group": "P-1", "property": "band gap", "method": {"name": "HSE06, without phonons or spin–orbit coupling, but for the values that name the coupling", "program": "dft", "known_error": "In our tests on crystals of molecules or rare-gas atoms, HSE06's gap was 2 to 4.6 eV narrower than our G₀W₀'s and 3.8 narrower than one measured band gap, though 0.3 above one edge of absorption."}, "notes": ["Coordinates of k are in the reciprocal axes of the conventional cell."], "structure": {"cell": {"a": 5.099, "b": 8.698, "c": 15.019, "alpha": 82.38, "beta": 78.92, "gamma": 76.71}, "sites": [["C", "2i", -0.0105, 0.3716, 0.1708], ["C", "2i", 0.0085, 0.6475, 0.1554], ["C", "2i", 0.0988, 0.4928, 0.1911], ["C", "2i", 0.1927, 0.3165, 0.8998], ["C", "2i", 0.2076, 0.5961, 0.8857], ["C", "2i", 0.2808, 0.4443, 0.59], ["C", "2i", 0.296, 0.4409, 0.9203], ["C", "2i", 0.2954, 0.1497, 0.9369], ["C", "2i", 0.3991, 0.1693, 0.5425], ["C", "2i", 0.3362, 0.8532, 0.4209], ["C", "2i", 0.3888, 0.7738, 0.3329], ["C", "2i", 0.4995, 0.4037, 0.6489], ["H", "2i", 0.0925, 0.7428, 0.1711], ["H", "2i", 0.1665, 0.7425, 0.6427], ["H", "2i", 0.1009, 0.3673, 0.5015], ["H", "2i", 0.2383, 0.0643, 0.9011], ["H", "2i", 0.2507, 0.4653, 0.2354], ["H", "2i", 0.3375, 0.8332, 0.7008], ["H", "2i", 0.1896, 0.8009, 0.4717], ["H", "2i", 0.292, 0.6916, 0.9008], ["H", "2i", 0.2697, 0.0915, 0.5828], ["H", "2i", 0.2012, 0.7942, 0.3042], ["H", "2i", 0.2114, 0.1315, 1.0093], ["H", "2i", 0.2499, 0.9795, 0.4091], ["H", "2i", 0.4137, 0.4601, 0.7119], ["H", "2i", 0.3372, 0.5361, 0.3863], ["H", "2i", 0.4515, 0.414, 0.9635], ["H", "2i", 0.4648, 0.1729, 0.7179], ["H", "2i", 0.5178, 0.1234, 0.9308], ["H", "2i", 0.4385, 0.1398, 0.472], ["O", "2i", 0.057, 0.0647, 0.1685], ["O", "2i", 0.136, 0.5818, 0.5835], ["O", "2i", 0.3314, 0.1693, 0.2578], ["N", "2i", 0.1542, 0.8321, 0.6832], ["N", "2i", 0.2462, 0.3332, 0.5431], ["S", "2i", 0.0769, 0.1794, 0.2264]], "relaxed_in": "r²SCAN+rVV10", "starting_structure": "a measured one from the Crystallography Open Database"}, "values": {"band_gap_eV": 4.97, "gap_type": "indirect, but nearly direct", "valence_top_at": "zone-boundary point k = (0.5, 0, 0)", "conduction_bottom_at": "zone-boundary point k = (0.5, 0.5, 0)", "least_direct_gap_eV": 5.0, "least_direct_gap_at": "zone-boundary point k = (0.5, 0.5, 0)", "band_gap_with_spin_orbit_eV": 4.97}, "ground_state": {"method": "r²SCAN+rVV10", "program": "dft", "energy_above_hull_meV_per_atom": 148, "band_gap_eV": 4.2, "magnetic_order": "none"}, "notes_on_the_results": {"notes": ["Spin–orbit coupling doesn't change the gap in r²SCAN on this structure, and so is taken not to change HSE06's.", "The remaining notes are on the crystal's structure and ground state.", "Its volume ends 8% smaller and its cell's c ends 7% shorter than in the measured structure from which it began. The calculation leaves out thermal and zero-point expansion."]}, "run_times": {"this_property": ["HSE06 single point with band energies (72 atoms, 8 k-points, bands at 4 k-points): 18 s on 16 vCPUs (AMD EPYC).", "r²SCAN single point, 2 runs (72 atoms): 5 s (16 k-points) and 12 s (64 k-points) on 16 vCPUs (AMD EPYC).", "r²SCAN single point with band energies, 2 runs (72 atoms, 16 k-points): 9 s (bands at 29 k-points) and 34 s (bands at 70 k-points) on 16 vCPUs.", "r²SCAN+SOC single point with band energies (72 atoms, 16 k-points, with a search for the band edges over many further k-points): 25 s on 16 vCPUs (AMD EPYC).", "Together these used 27 vCPU-minutes.", "Of these, the runs added for a study of the band edges with spin–orbit coupling (methods run: r²SCAN, r²SCAN+SOC) used 23 vCPU-minutes.", "A calculation may also rest on runs that weren't added for it."]}}